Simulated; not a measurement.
{"formula": "Sb2PoSe2", "space_group": "R3m", "property": "one free layer's structure and bands, and the energy to peel it off the crystal", "method": {"name": "r²SCAN+rVV10", "program": "dft", "known_error": "In our tests its exfoliation energies lay within the wide scatter of measurements for three crystals and 35% under the one measurement for a fourth, the gaps of 11 monolayers were on average a fifth narrower than tunnelling spectra give on a substrate (which itself narrows them), and the ionisation energies of three dichalcogenides were within 0.15 eV of the usual values on a substrate, so that with the narrow gaps their affinities came out 0.4 to 0.6 eV too large, while wide-gap BN's ionisation energy was 1.5 eV too small."}, "notes": ["A layer's two faces differ, and the crystal's layers all point one way, so the free layer's energy includes that of the field across it, which the crystal lacks.", "Here k is in the reciprocal vectors of the layer's cell.", "The layer is polar, so its ionisation energies and affinities are for its lower face and then its upper one, by the heights in its structure.", "The layer's values leave out spin–orbit coupling, which can narrow a gap by up to about 1 eV, and move its edges, where they have Sb or Po states.", "The layer was relaxed with about 14 Å of vacuum between its images, keeping its symmetry, and wasn't tested for distortions or unstable vibrations. Its cell is converged to about 0.3% by its stress, with any steps made between relaxations in fixed cells.", "The space group and the ground state are the bulk crystal's, as are the sizes of the errors in the later notes, though their warnings about the method hold for the layer too.", "The remaining notes are on the crystal's structure and ground state.", "Rough estimates, from structures that learned potentials relaxed, put some other structures of this formula higher, and DFT didn't calculate them.", "Nearly all the compounds of Po from which the hull is built are copies of like elements' compounds, so a missing competing phase is likelier than usual.", "Without spin–orbit coupling, the gap in r²SCAN+rVV10 of a compound of Pb, Bi or Po can be far wider than the real one, as it is in PbTe and Bi₂Te₃.", "With spin–orbit coupling a gap in r²SCAN+rVV10 is usually too narrow, so it needn't be nearer the real one than the gap without."], "caution": "Some of these results are doubtful; see the notes after them.", "structure": {"free_layer": {"layer_group_in_its_standard_setting": "p3m1", "cell": {"a": 4.133, "b": 4.133, "gamma": 120.0}, "columns": ["element", "x", "y", "height_Å"], "atoms": [["Sb", 0.3333, 0.6667, -2.023], ["Sb", 0.0, 0.0, 1.627], ["Po", 0.3333, 0.6667, 3.498], ["Se", 0.0, 0.0, -3.498], ["Se", 0.6667, 0.3333, -0.189]], "relaxed_in": "r²SCAN+rVV10"}, "bulk_crystal": {"cell": {"a": 4.158, "c": 29.439}, "sites": [["Sb", "3a", 0, 0, 0], ["Sb", "3a", 0, 0, 0.2099], ["Po", "3a", 0, 0, 0.396], ["Se", "3a", 0, 0, 0.6028], ["Se", "3a", 0, 0, 0.8256]], "relaxed_in": "r²SCAN+rVV10", "starting_structure": "a guess, made by putting other elements into another crystal's structure, with its cell estimated from like compounds, by learned potentials and a fit to DFT's volumes"}}, "values": {"exfoliation_energy_meV_per_Å2": 25.9, "exfoliation_energy_meV_per_atom": 78, "layer_band_gap_eV": 0.78, "layer_gap_is_direct": false, "layer_least_direct_gap_eV": 1.02, "layer_valence_top_at": "a point near k = (0.21, 0.06)", "layer_conduction_bottom_at": "Γ", "layer_ionisation_energy_eV": [5.66, 4.65], "layer_electron_affinity_eV": [4.88, 3.87], "layer_step_in_vacuum_level_eV": 1.01, "layer_magnetic_order": "none", "layer_thickness_between_outermost_nuclei_Å": 7.0, "layer_strain_when_freed_percent": -0.6, "layer_spacing_in_the_crystal_Å": 9.81, "shortest_contact_between_layers_Å": 3.71}, "ground_state": {"method": "r²SCAN+rVV10", "program": "dft", "energy_above_hull_meV_per_atom": 6, "magnetic_order": "none"}, "notes_on_the_results": {"notes": ["Where the edges lie is less sure than the gap, since other valleys may come close.", "The layer's gap in HSE06 isn't given, since that is set up only for a layer with a gap of its own whose two faces' vacuum levels differ by under 0.5 eV.", "In the DFT code's r²SCAN+rVV10, with no dipole correction, the layer's gap is 0.32 eV with spin–orbit coupling and 0.79 eV without. The gaps alone don't show whether it has inverted the bands. Without the dipole correction, the field of the layer's images can move both these results, so neither can be set against the 0.78 eV that it has with that correction.", "The gap with spin–orbit coupling isn't given as a value, since its run lacks a dipole correction.", "The shortest contact between the crystal's layers is Po–Se, which may be partly a chemical bond, unlike those in the van der Waals crystals of our tests."]}, "run_times": {"this_property": ["r²SCAN+rVV10 single point, 8 runs (5 atoms): from 10 s (36 k-points, cell with vacuum) to 51 s (256 k-points) on 4 vCPUs, summing to 3.5 min.", "r²SCAN+rVV10 relaxation in a fixed cell, 3 runs (5 atoms, 64 k-points, cell with vacuum): from 38 s (3 steps) to 71 s (7 steps) on 4 vCPUs (AMD EPYC), summing to 2.5 min.", "r²SCAN+rVV10 single point with band energies, 10 runs (5 atoms, 64 k-points, cell with vacuum): from 13 s (bands at 12 k-points) to 60 s (bands at 42 k-points) on 4 vCPUs, summing to 5.0 min.", "r²SCAN+rVV10+SOC single point with band energies, 2 runs (5 atoms, 36 k-points, cell with vacuum): 34 s (bands at 12 k-points) and 93 s (with a search for the band edges over many further k-points) on 16 vCPUs (Intel Xeon).", "Together these used 78 vCPU-minutes."]}}